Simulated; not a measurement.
{"step": "CH2CH(O)CHCH* → CH2CHO* + C2H2*", "face": "Mo(110)", "about": "Part of a network of reactions for the thermal atomic layer deposition of Mo on itself. The slab was cut from the crystal at rev-vdW-DF2's lattice (a = 3.149 Å), and is 6.7 Å thick, with its lowest 50% of atoms held. In rev-vdW-DF2's tests of this slab with Cl, CO and an adatom, a finer k-mesh than the energies' moved an energy of adsorption by up to 0.03 eV (1.5%), a wider cell (where the site was the same) by 0.02 eV (0.8%), and more held layers by 0.02 eV (0.9%), where the percentages are of those energies' mean size. ", "method": "Plane-wave PAW DFT in our DFT code. rev-vdW-DF2 made the structures and vibrations, from starts that learned potentials proposed, and r²SCAN+rVV10, optB88-vdW and RPBE are single points on those structures. optB88-vdW is close kin to rev-vdW-DF2, so their agreement shows little, and RPBE has no dispersion, so it binds large fragments too weakly. A star marks what is adsorbed. Each fragment is alone in its cell on a clean face, where a film that grows is crowded and rough. Energies are electronic, with no zero-point energy unless they say so. The slab is Mo64, with its lowest 32 atoms held, in a cell of 1.12 nm² by 22.5 Å, with a dipole correction. Its k-mesh is 2×2 shifted for structures and 3×3 for energies, which are extrapolated from a Gaussian smearing of 0.2 eV. Each energy had a search for lower electronic states. rev-vdW-DF2's also tested for a magnet, and the other methods have spin only where it found one. Wavenumbers are with the slab held still, so by the reduced mass the stretch of a bond to one of its atoms is too low, by up to about half where that atom is much the lighter. Reactants and products are each at their lowest found, and apart, from runs that aren't among those timed here. Atoms count as bonded within 1.22 times the sum of their covalent radii plus 0.1 Å, and hollows of different stacking aren't told apart.", "search": "The learned potential PET-MAD began 18 scans and 40 guesses with the bonds half made, and refined the lowest, which it also tried at 24 other places. Another learned potential climbed from 32 copies of the lowest tops. DFT tried 1 of the lowest paths, and a lower one may exist. Moves between sites and conformers are taken to be faster than the step. One calculator jumped between all these structures, which is the likely cause of any warning on its trajectory's energy.", "known_errors": ["Against 15 barriers of small molecules on Ru, Rh, Ir and NiAl, derived from measurements (three are those of functionals that match molecular beams, one of them RPBE), the mean absolute error was 0.41 eV (46% of the mean size) in rev-vdW-DF2, 0.50 (55%) in r²SCAN+rVV10, 0.35 (39%) in optB88-vdW and 0.16 (18%) in RPBE. On average rev-vdW-DF2 put the 7 from the gas 0.56 eV (77%) too low, the 5 splittings on the surface 0.29 eV (31%) too low and the 3 recombinations 0.28 eV (22%) too high. In rev-vdW-DF2, 29 differences between them of over 0.2 eV (0.87 on average) were 58% off, and 86% had the right sign. So rev-vdW-DF2 missed our pass mark (0.2 eV and 25%, with differences under 50% off and 85% right in sign). RPBE met it. Trends between faces are barely tested. No measured case had a halogen, a precursor or a large ligand, or was on Mo or a silicide.", "A random 162 steps were searched again on PET-MAD alone, about three times as hard and from another seed. In rev-vdW-DF2 its top was over 0.1 eV lower (about 14% of a typical barrier) in 24, and that much higher in 11. Only 10 of the lower ones were converged saddles that lead to the products, and those were at most 0.5 eV lower.", "As a test of the program alone, VASP made r²SCAN+rVV10 single points on the same structures for 1099 steps of smaller fragments without spin. Its barriers differed from our DFT code's by a mean 0.004 eV (0.6% of their mean size), and by at most 0.03."], "outcome": "The top is a saddle that was converged on DFT's forces, with a negative curvature along its mode. DFT relaxations from its two sides gave the structures before and after it. Those could stop at 0.05 eV/Å, so either may be a shelf and no true minimum.", "top_above_the_reactants_eV": {"rev-vdW-DF2": 0.33, "r²SCAN+rVV10": 0.34, "optB88-vdW": 0.34, "RPBE": 0.32, "range": "0.02 eV, 6% of their mean size (0.01 eV without RPBE)"}, "reaction_energy_eV": {"rev-vdW-DF2": -1.05, "r²SCAN+rVV10": -1.12, "optB88-vdW": -1.04, "RPBE": -1.17, "range": "0.13 eV, 12% of their mean size (0.08 eV without RPBE)", "signs": "agree"}, "rates": {"about": "By transition-state theory, at kT/h over the highest in free energy of the top and the two sides, with no tunnelling, diffusion or count of equivalent paths. Where two fragments meet, a constant is per site, and is to be multiplied by both coverages. The adsorbate's atoms vibrate harmonically on a rigid slab, with imaginary modes and those under 50 cm⁻¹ raised to that, which understates the entropy of what is loosely bound.", "°C": [200, 300, 400], "forward": {"rev-vdW-DF2_zero_point_change_to_the_top_eV": -0.03, "rev-vdW-DF2_prefactor_over_the_top_at_300_°C_per_s": "8.5e+12", "log10_rate_constant_per_s": {"rev-vdW-DF2": [9.7, 10.3, 10.7], "r²SCAN+rVV10": [9.6, 10.2, 10.6], "optB88-vdW": [9.6, 10.3, 10.7], "RPBE": [9.9, 10.4, 10.9], "range": [0.3, 0.2, 0.3], "range_without_RPBE": [0.1, 0.1, 0.1]}}, "backward": {"rev-vdW-DF2_zero_point_change_to_the_top_eV": 0.01, "rev-vdW-DF2_prefactor_over_the_top_at_300_°C_per_s": "3.4e+12", "log10_rate_constant_per_s": {"rev-vdW-DF2": [-2.3, 0.3, 2.1], "r²SCAN+rVV10": [-3.1, -0.4, 1.5], "optB88-vdW": [-2.2, 0.4, 2.2], "RPBE": [-3.3, -0.6, 1.4], "range": [1.1, 1.0, 0.8], "range_without_RPBE": [0.9, 0.8, 0.7]}}}, "in_rev-vdW-DF2": {"apart": {"CH2CH(O)CHCH*": "C to 3 Mo; C to 2 Mo (×2); C to 1 Mo; O to 2 Mo", "CH2CHO*": "C to 2 Mo (×2); H to 1 Mo; O to 2 Mo", "C2H2*": "C to 3 Mo (×2)"}, "along_the_path": {"before": {"eV_against_the_top_on_the_structures_mesh": -0.32, "parting_C3–C5_Å": 1.58, "bonded": "C to 3 Mo; C to 2 Mo (×2); C to 1 Mo; O to 2 Mo"}, "top": {"eV_against_the_top_on_the_structures_mesh": 0.0, "parting_C3–C5_Å": 2.04, "bonded": "C to 3 Mo; C to 2 Mo (×2); C to 1 Mo; H to 1 Mo; O to 2 Mo"}, "after": {"eV_against_the_top_on_the_structures_mesh": -0.06, "parting_C3–C5_Å": 2.39, "bonded": "C to 3 Mo; C to 2 Mo (×2); C to 1 Mo; H to 1 Mo; O to 2 Mo"}}, "at_the_top": {"bonds_to_the_slab_Å": {"C1–Mo(s)": [2.19, 2.26, 2.31], "C3–Mo(s)": [2.2, 2.24], "C5–Mo(s)": [2.42], "C7–Mo(s)": [2.3, 2.38], "H9–Mo(s)": [2.12], "O10–Mo(s)": [2.17, 2.17]}, "own_bonds_Å": {"C1–C3": 1.45, "C5–C7": 1.46, "C5–O10": 1.38}, "bader_charge_e": -1.95, "bader_charges_e": {"C1": -0.67, "C3": -0.45, "C5": 0.48, "C7": -0.37, "O10": -1.12}, "work_function_eV": {"clean": 4.84, "with_it": 4.2}, "d_band_centre_of_the_bonded_atoms_when_clean_eV": -0.21, "largest_move_of_a_slab_atom_Å": 0.23, "wavenumbers_cm-1": "179i 146 253 266 311 325 356 383 435 455 496 551 659 688 855 896 961 1005 1048 1080 1100 1133 1152 1276 1320 2543 2867 2950 2991 3018", "structure_Å": "C1 0.00 0.00 1.54; H2 -0.53 0.45 2.40; C3 1.37 -0.43 1.76; H4 1.87 -0.09 2.68; C5 1.40 -2.39 2.28; H6 1.21 -2.01 3.29; C7 2.68 -3.04 2.02; H8 3.47 -2.73 2.71; H9 2.56 -4.17 2.07; O10 0.27 -2.95 1.72; Mo(s) 1.40 0.92 0.02; Mo(s) -0.60 -1.74 0.14; Mo(s) -1.36 0.88 0.05; Mo(s) 2.40 -1.67 0.20; Mo(s) 3.25 -4.27 0.07; Mo(s) 0.46 -4.30 0.03"}}, "run_times": ["a search for a fragment's poses with the learned potential PET-MAD (74 atoms): 544 s on 16 vCPUs (Intel Xeon).", "a search for a step's saddles with the learned potential PET-MAD (74 atoms): 414 s on 16 vCPUs (AMD EPYC).", "rev-vdW-DF2 search for a saddle and its ends in our DFT code, with the learned potential PET-MAD choosing the steps (74 atoms): 380 s on 16 vCPUs (AMD EPYC).", "rev-vdW-DF2 relaxation of a slab in our DFT code (64 atoms): 29 s on 16 vCPUs (AMD EPYC).", "rev-vdW-DF2 single point on a slab in our DFT code, with a search for lower electronic states, 3 runs (64 to 74 atoms): 19 to 608 s each on 16 vCPUs (AMD EPYC, Intel Xeon).", "r²SCAN+rVV10 single point on a slab in our DFT code, with a search for lower electronic states, 2 runs (64 to 74 atoms): 123 to 126 s each on 16 vCPUs (AMD EPYC).", "optB88-vdW single point on a slab in our DFT code, with a search for lower electronic states, 2 runs (64 to 74 atoms): 37 to 76 s each on 16 vCPUs (AMD EPYC).", "RPBE single point on a slab in our DFT code, with a search for lower electronic states, 2 runs (64 to 74 atoms): 32 to 41 s each on 16 vCPUs (AMD EPYC).", "searches for saddles and their ends with a learned potential, and not DFT (74 atoms): 5 s on one shared H100.", "rev-vdW-DF2 force constants of an adsorbate by finite differences in our DFT code, 2 runs (74 atoms): 480 to 588 s each on 16 vCPUs (Intel Xeon)."]}